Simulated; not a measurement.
{"formula": "Ti2Pt2Cu2ZnAl", "space_group": "P-4m2", "property": "relaxed structure and formation energy", "method": {"name": "r²SCAN", "program": "dft", "known_error": "On alloys and other crystals with few anions or none in our tests, it missed measured formation enthalpies by 0.05 eV per atom and volumes by 1.5% on average. Its competing phases and elements may have used any of our builds. Put on one zero, their energies agreed within 0.13 meV per atom in nine of ten, but about one magnetic run in fifty ended in another state."}, "notes": ["A learned potential took the relaxation's first steps, and DFT finished it. No distortion of lower symmetry was looked for, except any that an order of spins or orbitals brings, so the crystal may be unstable against one.", "The values with spin–orbit coupling rest on a further run, with no atom moved. All the others leave it out.", "The hull is built from a list of measured and predicted phases of these elements, in the same method. Most of those were relaxed by a learned potential and then loosely by DFT, which in a few left the potential's cell as it was.", "In our tests the cohesive energies of 22 transition metals missed by 0.4 eV per atom on average, and a compound carries its elements' errors in proportion.", "The states at the Fermi level are averaged over about 0.1 eV.", "A label such as Ti1 counts that element's sites, in the structure's order.", "Our list of phases has no other structure of this formula, so none was compared."], "values": {"formation_energy_eV_per_atom": -0.665, "energy_above_hull_meV_per_atom": 14, "cohesive_energy_eV_per_atom": 4.86, "band_gap_eV": 0.0, "states_at_fermi_level_per_eV_per_atom": 0.68, "unenhanced_sommerfeld_coefficient_mJ_per_K2_per_mol_of_atoms": 1.59, "density_g_per_cm3": 10.32, "volume_Å3_per_atom": 14.19, "magnetic_order": "none", "formation_energy_with_spin_orbit_eV_per_atom": -0.661, "band_gap_with_spin_orbit_eV": 0.0, "states_at_fermi_level_with_spin_orbit_per_eV_per_atom": 0.66, "dimensions_of_bonding": 3, "is_polar": false, "nearest_neighbours_Å": {"Pt–Al": 2.61, "Ti–Pt": 2.61, "Cu–Zn": 2.62, "Ti–Cu": 2.62}, "neighbours": {"Ti1": "4 Cu at 2.62 Å, 4 Pt at 2.67 Å, 2 Al at 3.04 Å and 4 Zn at 3.05 Å", "Ti2": "4 Pt at 2.61 Å, 4 Cu at 2.67 Å, 2 Zn at 3.04 Å and 4 Al at 3.05 Å", "Pt": "4 Ti (2 at 2.61 and 2 at 2.67 Å), 2 Al at 2.61 Å, 2 Zn at 2.67 Å and 6 Cu (1 at 3.03, 1 at 3.05 and 4 at 3.06 Å)", "Cu": "4 Ti (2 at 2.62 and 2 at 2.67 Å), 2 Zn at 2.62 Å, 2 Al at 2.67 Å and 6 Pt (1 at 3.03, 1 at 3.05 and 4 at 3.06 Å)", "Zn": "4 Cu at 2.62 Å, 4 Pt at 2.67 Å and 6 Ti (2 at 3.04 and 4 at 3.05 Å)", "Al": "4 Pt at 2.61 Å, 4 Cu at 2.67 Å and 6 Ti (2 at 3.04 and 4 at 3.05 Å)"}, "lowest_mixture_of_other_formulas": [{"formula": "TiPtCuAl", "space_group": "F-43m", "share_of_atoms": 0.5, "formation_energy_eV_per_atom": -0.77, "structure_is_from": "OQMD"}, {"formula": "TiPtZn", "space_group": "Cmcm", "share_of_atoms": 0.375, "formation_energy_eV_per_atom": -0.786, "structure_is_by_analogy": true}, {"formula": "Cu", "share_of_atoms": 0.125}], "energy_above_that_mixture_meV_per_atom": 14}, "structure": {"cell": {"a": 4.32, "c": 6.082}, "sites": [["Ti", "1a", 0, 0, 0], ["Ti", "1c", 0.5, 0.5, 0.5], ["Pt", "2g", 0, 0.5, 0.2585], ["Cu", "2g", 0, 0.5, 0.757], ["Zn", "1b", 0.5, 0.5, 0], ["Al", "1d", 0, 0, 0.5]], "relaxed_in": "r²SCAN", "before_relaxation": {"source": "a calculated one from the Open Quantum Materials Database", "space_group": "P-4m2", "cell": {"a": 4.341, "c": 6.142}, "sites": [["Ti", "1a", 0, 0, 0], ["Ti", "1c", 0.5, 0.5, 0.5], ["Pt", "2g", 0, 0.5, 0.2587], ["Cu", "2g", 0, 0.5, 0.7536], ["Zn", "1b", 0.5, 0.5, 0], ["Al", "1d", 0, 0, 0.5]]}}, "notes_on_the_results": {"notes": ["The formation energy is relative to ω-Ti (lower in r²SCAN than its usual form), fcc Pt, fcc Cu, hcp Zn and fcc Al.", "No lower state came from starting with parallel or opposed spins."]}, "run_times": {"relaxation_and_ground_state": ["The learned potential PET-MAD, first guess at the structure, which DFT may not use (8 atoms): 12 s on 4 vCPUs (AMD EPYC).", "r²SCAN single point, 10 runs: from 8 s (8 atoms, 256 k-points, light settings) to 43 s (16 atoms, 128 k-points, spin-polarised, light settings) on 4 vCPUs (AMD EPYC), summing to 3.2 min.", "r²SCAN single point (16 atoms, 128 k-points, spin-polarised, light settings): 19 s on 16 vCPUs (AMD EPYC).", "r²SCAN relaxation (8 atoms, 360 k-points, 5 steps): 23 s on 4 vCPUs (AMD EPYC).", "r²SCAN single point with band energies (8 atoms, 392 k-points, bands at 193 k-points): 27 s on 4 vCPUs (AMD EPYC).", "r²SCAN single point with density of states (8 atoms, 245 k-points, 1,960-point k-mesh for the density of states): 28 s on 4 vCPUs (AMD EPYC).", "r²SCAN+SOC single point with density of states (8 atoms, 245 k-points, 1,960-point k-mesh for the density of states): 28 s on 16 vCPUs (AMD EPYC).", "Together these used 31 vCPU-minutes."]}}